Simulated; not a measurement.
{"formula": "CaCu2Al2", "space_group": "P4/nmm", "property": "plasma frequency and Fermi velocity", "method": {"name": "r²SCAN", "program": "The DFT code and BoltzTraP2 26.3.1", "known_error": "In our tests on 28 metals, its plasma frequencies missed the measured ones by 13% in the median and were mostly too high, most of all in the magnets Fe and FeSn, at 1.7 and 2.6 times the measured."}, "notes": ["BoltzTraP2 interpolated the bands from 288 irreducible k-points. The sums over the Fermi surface are at 300 K, without spin–orbit coupling. The plasma frequency is Drude's, unscreened. All electrons are taken to have one mean free path λ, which isn't calculated. Correlations that make electrons heavier are left out."], "caution": "The crystal's structure or ground state is in some doubt; see the notes after the results.", "values": {"plasma_frequency_eV": 5.68, "rms_fermi_velocity_1e5_m_per_s": 7.06, "resistivity_times_mean_free_path_1e-16_ohm_m2": 11.5, "lowest_plasma_frequency_eV": 4.56, "highest_plasma_frequency_eV": 6.16, "resistivity_times_mean_free_path_along_best_axis_1e-16_ohm_m2": 9.46, "resistivity_times_mean_free_path_along_worst_axis_1e-16_ohm_m2": 20.3}, "structure": {"origin_choice": 2, "cell": {"a": 4.176, "c": 10.202}, "sites": [["Ca", "2c", 0.25, 0.25, 0.247], ["Cu", "2a", 0.75, 0.25, 0], ["Cu", "2c", 0.25, 0.25, 0.635], ["Al", "2b", 0.75, 0.25, 0.5], ["Al", "2c", 0.25, 0.25, 0.8773]], "relaxed_in": "r²SCAN", "starting_structure": "a calculated one from the Alexandria database"}, "ground_state": {"method": "r²SCAN", "program": "dft", "energy_above_hull_meV_per_atom": 58, "magnetic_order": "none"}, "notes_on_the_results": {"notes": ["The plasma frequency is 6.16 eV in the ab plane and 4.56 along c, with a root mean square of 5.68. On their own k-mesh, these sums have 0.44 states per eV and atom at the Fermi level.", "The resistivity times λ is 9.46 × 10⁻¹⁶ Ω m² in the ab plane and 20.3 along c, with a harmonic mean of 11.5.", "The remaining notes are on the crystal's structure and ground state.", "Another structure of this formula, one from Alexandria in space group I4/mmm, lies 13 meV per atom below the crystal."]}, "run_times": {"this_property": ["r²SCAN single point with band energies (10 atoms, 256 k-points, bands at 50 k-points): 29 s on 4 vCPUs (Intel Xeon).", "r²SCAN single point with band energies, 4 runs (10 atoms, 256 k-points): from 10 s (bands at 288 k-points) to 20 s (bands at 320 k-points) on 16 vCPUs (Intel Xeon), summing to 54 s.", "BoltzTraP2, band interpolation and Boltzmann transport, 3 runs (10 atoms, 8 bands): from 9 s (50 irreducible k-points) to 10 s (288 irreducible k-points) on 4 vCPUs (AMD EPYC), summing to 28 s.", "Together these used 18 vCPU-minutes."]}}